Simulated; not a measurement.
{"formula": "Sm5Rh4", "space_group": "Pnma", "property": "electric field gradients and quadrupole couplings", "method": {"name": "r²SCAN", "program": "our DFT code", "known_error": "In our tests on 74 crystals, 83 quadrupole couplings of various elements lay typically 10% from the measured ones, and within 25% four times in five, though small ones can be far off."}, "notes": ["The gradients are for atoms at rest. Vzz is the tensor's principal value of largest size. A site's number counts its element's sites in the structure's order.", "In our tests on five metals of lanthanides with 4f in the core, each relaxed in both codes, our DFT code's and VASP's gradients at atoms other than the lanthanide and Pt differed by up to a quarter, and small ones and their asymmetries by more.", "The remaining notes are on the crystal's structure and ground state.", "Sm is calculated as trivalent, with its 4f electrons held in the core, so their moment and levels are left out. Its PAW file is pslibrary's, regenerated with an added f projector that was set by agreement with VASP."], "structure": {"cell": {"a": 7.427, "b": 14.693, "c": 7.579}, "sites": [["Sm", "4c", 0.1792, 0.25, 0.0129], ["Sm", "8d", 0.0086, 0.5924, 0.6801], ["Sm", "8d", 0.1607, 0.6221, 0.1679], ["Rh", "4c", 0.0454, 0.25, 0.599], ["Rh", "4c", 0.3064, 0.25, 0.3543], ["Rh", "8d", 0.1799, 0.039, 0.9665]], "relaxed_in": "r²SCAN", "starting_structure": "a calculated one from the Materials Project"}, "values": {"sites": {"Sm1": {"Vzz_1e21_V_per_m2": null}, "Sm2": {"Vzz_1e21_V_per_m2": null}, "Sm3": {"Vzz_1e21_V_per_m2": null}, "Rh1": {"Vzz_1e21_V_per_m2": -10.1, "asymmetry": 0.3, "Vzz_axis": "at 19° to its shortest bond (to Rh)"}, "Rh2": {"Vzz_1e21_V_per_m2": -7.95, "asymmetry": 0.76, "Vzz_axis": "at 14° to its shortest bond (to Rh)"}, "Rh3": {"Vzz_1e21_V_per_m2": 7.3, "asymmetry": 0.76, "Vzz_axis": "at 27° to its shortest bond (to Sm)"}}}, "ground_state": {"method": "r²SCAN", "program": "our DFT code", "energy_above_hull_meV_per_atom": 0, "magnetic_order_without_4f_moments": "none"}, "notes_on_the_results": {"notes": ["In 10²¹ V/m², Vzz comes out as −2.74 (asymmetry 0.58) at Sm1, −3.06 (asymmetry 0.57) at Sm2 and +4.42 (asymmetry 0.33) at Sm3. That isn't given as a value, since the 4f electrons are frozen as a round shell, which leaves out their own gradient.", "By Löwdin's projections, Rh1's d orbitals hold 8.49 electrons, and dxy + dx²−y² − (dxz + dyz)/2 − dz² is +0.05, with z along the axis of Vzz; Rh2's d orbitals hold 8.49 electrons, and dxy + dx²−y² − (dxz + dyz)/2 − dz² is +0.02, with z along the axis of Vzz; Rh3's d orbitals hold 8.51 electrons, and dxy + dx²−y² − (dxz + dyz)/2 − dz² is +0.01, with z along the axis of Vzz. These counts move charge from anions to cations, so they compare only between sites with like neighbours, and to about 0.03 electron. A positive imbalance makes Vzz more positive, but uneven p orbitals, which aren't counted, often outweigh it."]}, "run_times": {"this_property": ["Our DFT code, r²SCAN single point with electric field gradients, 2 runs (36 atoms): 35 s (64 k-points) and 2.2 min (144 k-points) on 16 vCPUs.", "Our DFT code, r²SCAN single point (36 atoms, 120 k-points): 1.8 min on 16 vCPUs (Intel Xeon).", "Together these used 72 vCPU-minutes."]}}